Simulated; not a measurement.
{"formula": "Ag2P3O9", "space_group": "P6_3/mcm", "property": "electric field gradients and quadrupole couplings", "method": {"name": "r²SCAN", "program": "dft", "known_error": "In our tests on 74 crystals, none a known magnet or with a U, 83 quadrupole couplings lay typically 10% from the measured ones, but small ones can be far off, and in four salts with nearly degenerate d orbitals Fe's Mössbauer splittings were mostly 1.6 to 3 times too large."}, "notes": ["The gradients are for atoms at rest. Vzz is the tensor's principal value of largest size. A coupling is the size of eQVzz/h, for the isotope's tabulated quadrupole moment Q (Stone, IAEA, INDC(NDS)-0833, 2021). A site's number counts its element's sites in the structure's order.", "The gradients are those of the magnetic state, whose order, uneven filling of the orbitals or slight distortion can give a site a gradient or an asymmetry that the structure's symmetry forbids. Where it makes a site's atoms differ, the largest is given. An NQR line leaves out the hyperfine field of that order, which would split it.", "The remaining notes are on the crystal's structure and ground state.", "Without a U, r²SCAN can turn an insulating oxide or halide with moments into a metal.", "r²SCAN can give a metal moments that are too large, or that the real one lacks, and can choose the wrong order."], "caution": "Some of these results are doubtful; see the notes after them.", "structure": {"cell": {"a": 6.63, "c": 9.698}, "sites": [["Ag", "4d", "1/3", "2/3", 0], ["P", "6g", 0.2579, 0, 0.25], ["O", "6g", 0.7821, 0, 0.25], ["O", "12k", 0.3732, 0, 0.1174]], "relaxed_in": "r²SCAN", "starting_structure": "a calculated one from the Alexandria database"}, "values": {"sites": {"Ag": {"Vzz_1e21_V_per_m2": 4.11, "asymmetry": 0.0}, "P": {"Vzz_1e21_V_per_m2": -7.41, "asymmetry": 0.92}, "O1": {"Vzz_1e21_V_per_m2": 13.9, "asymmetry": 0.39, "Vzz_axis": "at right angles to c", "isotope": "17O", "quadrupole_coupling_size_MHz": 8.63, "highest_NQR_line_MHz": 2.51}, "O2": {"Vzz_1e21_V_per_m2": -8.21, "asymmetry": 0.82, "Vzz_axis": "at 90° to its shortest bond (to P)", "isotope": "17O", "quadrupole_coupling_size_MHz": 5.08, "highest_NQR_line_MHz": 1.38}}}, "ground_state": {"method": "r²SCAN", "program": "dft", "energy_above_hull_meV_per_atom": 3, "magnetic_order": "ferromagnetic", "kind_of_order_is_decided_in_this_method": false}, "notes_on_the_results": {"notes": ["By Löwdin's projections, O1's p orbital along the axis of Vzz holds 1.48 electrons, and the two across it 1.81 each on average; O2's p orbital along the axis of Vzz holds 1.81 electrons, and the two across it 1.64 each on average. These counts move charge from anions to cations, so they compare only between sites with like neighbours, and to about 0.03 electron. In our tests such counts followed large changes of a gradient, but not always those of about 10%.", "At Ag and P, a coarser mesh of k-points may change the gradient by up to a quarter, or by 0.04 × 10²¹ V/m² where it is small.", "Where the asymmetry is near 1, Vzz's sign and axis say little.", "The remaining notes are on the crystal's structure and ground state.", "The magnetic order is undecided, since the lowest states are too close to rank with confidence.", "The Ag ions lie on a symmetry axis and, by a rough count from the net moment, may have their d level partly filled, and no run started from a Jahn–Teller distortion that alternates from ion to ion. So r²SCAN could have missed a gap that needs such a distortion, or an order of the orbitals or charges."]}, "run_times": {"this_property": ["r²SCAN single point with electric field gradients, 2 runs (28 atoms, spin-polarised): 30 s (245 k-points) and 68 s (384 k-points) on 16 vCPUs (AMD EPYC).", "r²SCAN single point (28 atoms, 384 k-points, spin-polarised): 71 s on 16 vCPUs (Intel Xeon).", "Together these used 45 vCPU-minutes."]}}